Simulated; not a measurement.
{"formula": "BiGaF6", "space_group": "R-3", "property": "relaxed structure and formation energy", "method": {"name": "r²SCAN", "program": "dft", "known_error": "On oxides and halides in our tests, it missed measured formation enthalpies by 0.07 eV per atom and volumes by 1% on average. Its competing phases and elements may have used any of our builds. Put on one zero, their energies agreed within 0.13 meV per atom in nine of ten, but about one magnetic run in fifty ended in another state."}, "notes": ["A learned potential took the relaxation's first steps, and DFT finished it. No distortion of lower symmetry was looked for, except any that an order of spins or orbitals brings, so the crystal may be unstable against one.", "The values with spin–orbit coupling rest on a further run, with no atom moved. All the others leave it out. In our tests on four compounds of Pb, formation energies lay 0.12 eV per atom below measured enthalpies on average without the coupling, and 0.03 below with it.", "The hull is built from a list of measured and predicted phases of these elements, in the same method. Most of those were relaxed by a learned potential and then loosely by DFT, which in a few left the potential's cell as it was.", "Without spin–orbit coupling, which lowers free atoms of Tl, Pb, Bi and Po, the cohesive energy is too high.", "The formation energy is relative to rhombohedral Bi, α-Ga and F₂ molecules.", "Our list of phases has no other structure of this formula, so none was compared.", "Without spin–orbit coupling, the gap in r²SCAN of a compound of Pb, Bi or Po can be far wider than the real one, as it is in PbTe and Bi₂Te₃.", "With spin–orbit coupling a gap in r²SCAN is usually too narrow, so it needn't be nearer the real one than the gap without."], "structure": {"cell": {"a": 5.265, "c": 14.529}, "sites": [["Bi", "3a", 0, 0, 0], ["Ga", "3b", 0, 0, 0.5], ["F", "18f", 0.0048, 0.2946, 0.5758]], "relaxed_in": "r²SCAN", "before_relaxation": {"source": "a calculated one from the Alexandria database", "space_group": "R-3", "cell": {"a": 5.487, "c": 14.583}, "sites": [["Bi", "3a", 0, 0, 0], ["Ga", "3b", 0, 0, 0.5], ["F", "18f", 0.0283, 0.2989, 0.5764]]}}, "values": {"formation_energy_eV_per_atom": -2.717, "energy_above_hull_meV_per_atom": 40, "cohesive_energy_eV_per_atom": 4.02, "band_gap_eV": 5.48, "gap_is_direct": false, "least_direct_gap_eV": 5.7, "density_g_per_cm3": 5.61, "volume_Å3_per_atom": 14.53, "magnetic_order": "none", "formation_energy_with_spin_orbit_eV_per_atom": -2.639, "band_gap_with_spin_orbit_eV": 4.74, "least_direct_gap_with_spin_orbit_eV": 4.98, "dimensions_of_bonding": 3, "is_polar": false, "nearest_neighbours_Å": {"Ga–F": 1.89, "Bi–F": 2.28}, "neighbours": {"Bi": "6 F at 2.28 Å [BiF₆ octahedron]", "Ga": "6 F at 1.89 Å [GaF₆ octahedron]", "F": "1 Ga at 1.89 Å and 1 Bi at 2.28 Å (Ga–F–Bi 137°)"}, "shortest_distances_of_other_pairs_Å": {"Bi–Ga": 3.89}, "lowest_mixture_of_other_formulas": [{"formula": "BiF3", "space_group": "Pnma", "share_of_atoms": 0.5, "formation_energy_eV_per_atom": -2.612, "structure_is_from": "the Materials Project"}, {"formula": "GaF3", "space_group": "R-3c", "share_of_atoms": 0.5, "formation_energy_eV_per_atom": -2.903, "structure_is_from": "the Materials Project"}], "energy_above_that_mixture_meV_per_atom": 40}, "notes_on_the_results": {"notes": ["Through its 6 F, Bi shares corners with 6 Ga. Through its 6 F, Ga shares corners with 6 Bi.", "The relaxed crystal is itself among the listed phases, one from Alexandria.", "No moments survive from a start with parallel spins.", "The band gap is indirect, from the zone-boundary point k = (0, 0.5, 1) to the zone-boundary point k = (0, 0, 1.5). The least direct gap lies at the zone-boundary point k = (0, 0, 1.5). Here k is in the reciprocal axes of the conventional cell."]}, "run_times": {"relaxation_and_ground_state": ["The learned potential PET-MAD, first guess at the structure, which DFT may not use (8 atoms): 11 s on 4 vCPUs (AMD EPYC).", "r²SCAN single point, 3 runs (8 atoms): from 4 s (4×4×4 k-mesh) to 11 s (7×7×7 k-mesh) on 4 vCPUs (AMD EPYC), summing to 22 s.", "r²SCAN relaxation (8 atoms, 98 k-points, 7 steps): 10 s on 4 vCPUs (AMD EPYC).", "r²SCAN single point with band energies, 3 runs (8 atoms, 98 k-points): from 7 s (bands at 18 k-points) to 9 s (bands at 92 k-points) on 4 vCPUs (AMD EPYC), summing to 23 s.", "r²SCAN+SOC single point with band energies (8 atoms, 4×4×4 k-mesh, bands at 9 k-points): 8 s on 4 vCPUs (AMD EPYC).", "r²SCAN+SOC single point with band energies (8 atoms, 4×4×4 k-mesh, with a search for the band edges over many further k-points): 6 s on 16 vCPUs (AMD EPYC).", "Together these used 6.5 vCPU-minutes."]}}